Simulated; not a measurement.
{"formula": "Ti2BiN", "space_group": "P6_3/mmc", "property": "optical response and colour of a metal", "method": {"name": "r²SCAN", "program": "dft", "known_error": "In our tests on 21 metals, its reflectance near 633 nm missed the measured one by 4 percentage points in the median, but by 19 to 28 in copper, TiN and AuAl₂, and in an earlier test by 38 in VN."}, "notes": ["The spectrum is that of independent particles, without local fields or spin–orbit coupling. The free electrons' damping isn't calculated, but taken as 0.1 eV. The transitions between bands are smeared by 0.1 eV, and their lifetimes, which would smooth peaks and dips, are left out.", "A reflectance is a flat surface's at normal incidence, and the colour is that of its mirror reflection in daylight. They and ε are means over polarisations. The film is free-standing and has that mean ε, and the sunlight is AM1.5G. The sphere is far smaller than the wavelength, and a value for a range is a mean over photon energy. The dip is the lowest clear local minimum from 390 to 750 nm, and its place is only rough.", "The lowest plasmon is taken as the first energy at which ε₁ rises through zero with an ε₂ under 2, or under 5 if that zero is sharp. The strongest peak of energy loss can lie far higher. Over 8 eV ε₁ often grazes zero, so the plasmon can be many eV wide, and another zero could have counted. Its energy hasn't been tested against measurement."], "structure": {"cell": {"a": 3.3, "c": 13.049}, "sites": [["Ti", "4f", "1/3", "2/3", 0.5734], ["Bi", "2c", "1/3", "2/3", 0.25], ["N", "2a", 0, 0, 0]], "relaxed_in": "r²SCAN", "starting_structure": "a calculated one from the Open Quantum Materials Database"}, "values": {"unscreened_plasma_energy_of_free_electrons_eV": 5.06, "least_unscreened_plasma_energy_over_polarisations_eV": 4.3, "polarisation_of_plasmon_and_onset": "across c", "lowest_plasmon_eV": 15.88, "interband_onset_eV": null, "reflectance_percent": {"450 nm": 53, "550 nm": 51, "633 nm": 57, "650 nm": 58}, "permittivity_at_633_nm": {"ε1": -4.5, "ε2": 18}, "dip_in_reflectance": {"wavelength_nm": 520, "reflectance_percent": 50}, "interband_ε2": {"0.5 eV": 41, "0.75 eV": 41, "1 eV": 47, "1.25 eV": 37, "1.5 eV": 26, "2 eV": 17, "3 eV": 12, "5 eV": 11}, "plasmonic_quality_−ε1/ε2_at_633_nm": 0.25, "colour_CIELAB": {"L*": 78, "a*": 5, "b*": 0, "C*": 5}, "sunlight_absorbed_by_an_opaque_piece_percent": 39, "daylight_through_a_10_nm_film_percent": 27, "width_of_hyperbolic_range_eV": 0.0, "absorption_of_a_small_sphere_in_water_um2_per_um3": {"400 to 700 nm": 17, "700 to 1350 nm": 4.5}, "mean_interband_ε2_from_800_to_2500_nm": 39}, "ground_state": {"method": "r²SCAN", "program": "dft", "energy_above_hull_meV_per_atom": 137, "magnetic_order": "none"}, "notes_on_the_results": {"notes": ["The free electrons' plasma energy is 5.06 eV (5.4 across c and 4.3 along c). The plasmon is given for light polarised across c, where the crystal conducts best. That polarisation's ε₁ first rises through zero at 0.94 eV, but with an ε₂ of 50 that is too damped to count as a plasmon. The lowest zero that is sharp, or has little loss, is the plasmon at 15.88 eV.", "Up to 8 eV, the mean ε₂ of the transitions between bands has local peaks of 49 at 1.0 eV, 15 at 4.7 eV and 8.5 at 6.8 eV. For light polarised across c, the ε₂ of the transitions between bands is already over 1 at 0.3 eV, the lowest energy that is looked at, so no onset is given. A clear window, in which it stays under 1 just above the plasmon, is looked for only where the plasmon lies under 5 eV.", "At 633 nm, depending on the polarisation, it reflects 60% across c and 52% along c, a contrast of 7 points by the unrounded values.", "Between 0.5 and 5 eV, a small sphere of it in water absorbs with its most prominent peak at 3.96 eV, where its cross-section for each volume is 39 μm² per μm³ and ε is −0.96 + 8.9i for the polarisation that absorbs most. By 5 eV that cross-section has risen further, to 48. The sphere's plasmon needs ε₁ near −3.5 and a small ε₂.", "From 3.04 eV to 4.02 eV, ε₁ is negative for one polarisation and positive for another, and that is the widest of several such stretches. But to count as hyperbolic it has to be larger in size than ε₂ in both, and no such range is 0.05 eV wide. Within that stretch it comes nearest at 3.42 eV, where ε is −3.1 + 11i across c and 2.4 + 8.5i along c."]}, "run_times": {"this_property": ["r²SCAN single point with independent-particle optics (8 atoms, 676 k-points, 104 bands, k·p interpolation between the k-points): 42 s on 4 vCPUs (AMD EPYC)."]}}